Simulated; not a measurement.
{"material": "amorphous Al₃O₃N", "nominal_atomic_percent": {"Al": 42.86, "N": 14.29, "O": 42.86}, "how_its_cells_were_made": "The learned potential PET-MAD-S 1.6 cooled 6 melts of about 98 atoms (starting temperature 3500 to 3800 K) at 78 to 250 K/ps, with its pressure corrected to DFT's, to 45% of their starting temperature, and then to 300 K in a few ps. VASP, in r²SCAN+rVV10 without spin, then relaxed each glass's atoms and volume at 0 K. Springs kept the hot anions from pairing. So fast a quench leaves more disorder than a real glass has, and the composition may really crystallise or unmix.", "cell": "Number 6 of 6. One cell's values scatter about the glass's.", "atoms_in_the_cell": {"Al": 42, "N": 14, "O": 42}, "structure": {"method": "A learned potential's quench, last relaxed in r²SCAN+rVV10 by our DFT code.", "cubic_cell_side_angstrom": 10.19, "positions_angstrom": {"Al": [[0.28, 1.0, 0.17], [9.18, 9.9, 8.27], [4.94, 3.24, 0.92], [9.66, 7.17, 1.65], [5.9, 0.4, 2.37], [4.6, 6.12, 10.12], [8.47, 2.25, 8.2], [3.81, 4.48, 3.69], [5.0, 7.3, 2.84], [0.5, 7.59, 6.42], [4.5, 8.75, 8.56], [6.11, 5.66, 4.59], [6.82, 9.82, 9.68], [6.94, 4.24, 9.1], [8.52, 3.46, 5.25], [3.54, 3.75, 6.57], [0.89, 10.11, 5.45], [7.46, 7.03, 9.3], [7.22, 5.32, 1.61], [1.63, 9.09, 8.54], [3.65, 0.62, 10.13], [7.43, 8.22, 6.67], [9.05, 6.34, 4.86], [1.04, 8.02, 3.2], [7.93, 0.54, 5.25], [9.02, 0.11, 2.8], [5.25, 8.63, 5.37], [5.54, 2.3, 5.02], [3.29, 0.37, 3.29], [3.49, 0.5, 6.51], [2.12, 5.31, 1.24], [1.39, 2.7, 4.62], [7.91, 2.2, 0.79], [5.73, 6.16, 7.4], [1.89, 5.53, 8.35], [9.19, 5.1, 7.51], [5.2, 1.87, 8.27], [2.1, 2.71, 1.63], [1.39, 2.14, 7.72], [9.6, 4.71, 0.13], [9.67, 3.24, 2.44], [2.7, 8.21, 1.12]], "N": [[4.43, 2.09, 6.56], [3.46, 3.98, 1.94], [5.46, 7.21, 8.93], [3.02, 8.98, 9.7], [5.23, 0.18, 8.96], [6.11, 7.06, 5.87], [5.86, 4.79, 0.36], [1.38, 6.96, 1.56], [8.43, 3.47, 9.74], [8.47, 6.29, 0.58], [9.45, 1.53, 1.67], [7.48, 5.65, 8.02], [7.84, 8.62, 8.47], [0.75, 4.03, 1.32]], "O": [[4.17, 7.15, 1.33], [4.88, 1.22, 3.84], [6.67, 9.61, 5.85], [1.67, 7.25, 7.78], [4.16, 9.04, 6.76], [9.62, 0.3, 4.51], [2.65, 0.16, 5.01], [9.8, 8.83, 2.27], [10.18, 5.83, 6.19], [6.52, 6.31, 2.91], [4.22, 2.44, 9.69], [4.43, 5.05, 7.24], [6.63, 9.42, 1.16], [4.95, 8.83, 3.66], [2.68, 3.89, 4.96], [4.16, 0.5, 1.65], [9.77, 6.58, 3.34], [8.1, 3.92, 2.2], [2.35, 9.13, 2.62], [1.05, 1.75, 6.03], [7.83, 5.07, 4.95], [7.3, 2.23, 5.15], [8.07, 0.9, 9.56], [8.89, 7.82, 5.83], [4.24, 6.15, 3.95], [5.35, 3.99, 4.5], [8.54, 0.81, 7.01], [9.06, 3.47, 6.92], [2.91, 5.55, 9.8], [1.99, 1.86, 3.19], [6.25, 2.07, 1.41], [0.06, 1.83, 8.76], [9.97, 3.32, 4.19], [2.43, 0.67, 7.94], [2.1, 3.8, 7.65], [6.64, 2.81, 8.1], [1.13, 8.27, 4.92], [7.4, 0.29, 3.43], [0.19, 5.28, 8.83], [0.22, 9.57, 9.58], [0.45, 9.34, 7.1], [1.99, 1.41, 0.45]]}}, "density": {"method": "The volume that VASP's r²SCAN+rVV10 gave after the learned potential's quench.", "known_error": "It was 4% from the measured density (root mean square) in 45 oxide glasses and dense films.", "g_per_cm3": 3.14}, "thermal_conductivity": {"method": "Calculated by the harmonic theory of Allen and Feldman, in r²SCAN+rVV10 without spin, by our plane-wave PAW DFT code. That relaxed the cell's atoms again at its volume, to 0.003 eV/Å, and found its force constants by perturbation theory, at 500 eV and Γ. They were interpolated to 4×4×4 wavevectors, with the long-ranged forces of the Born charges. A mode's diffusivity sums its couplings to the others by the heat flux, and we gave that sum's delta function a Gaussian's standard deviation of 1.6 meV, which is four spacings of the lower half of the modes. The modes have Bose–Einstein statistics, and the structure is frozen at every temperature. Anharmonicity, the long free paths of sound waves, any electrons' heat and a film's interfaces are left out.", "known_error": "It usually reads low, and it failed its check on films. For about 55 bulk oxide glasses at room temperature, it gave a median 0.8 of the measured value, and 0.65 to 1.1 for eight in ten. About a quarter of those were measured as diffusivities, which we multiplied by our own heat capacities. For 19 oxide and nitride films the median was 0.8 too, but that range was 0.5 to 1.6, and it predicted the changes between one laboratory's films no better than assuming none. In–Zn and In–Ga–Zn oxides read 0.45 to 0.75, and no oxide of Hf or Zr could be checked. Other temperatures are nearly unchecked, and the cold values can be much lower still, as Si₃N₄'s was at 100 K.", "cautions": ["Some of these results are doubtful; see the notes after them."], "at_300_k_w_per_m_k": 1.55, "along_x_y_and_z_at_300_k_w_per_m_k": [1.55, 1.54, 1.54], "by_temperature_w_per_m_k": {"100 K": 0.563, "150 K": 0.922, "200 K": 1.2, "250 K": 1.4, "300 K": 1.55, "400 K": 1.73, "500 K": 1.84, "600 K": 1.91}, "notes_on_the_results": {"cautions": ["In this cell, halving or doubling the Gaussian changes the value at 100 K by 13%."]}}, "dielectric_response": {"method": "Perturbation theory in r²SCAN+rVV10 by our DFT code, on a shifted 2×2×2 mesh, with the ions' part from the harmonic modes at Γ. One soft mode can dominate that part in a cell.", "known_error": "These weren't themselves checked against measurements. In 356 oxide cells both constants were a median 2% above those of a method in VASP, whose static constant erred by about 25% against measured oxides. That one was 1.6 to 1.8 times too high for five of nine films with much La or Zr, and only 0.4 to 0.6 of the four highest measured constants, those of Nb₂O₅, SrTa₂O₆, LaLuO₃ and a bismuth borate.", "electronic_dielectric_constant": 3.17, "static_dielectric_constant": 8.55, "mean_born_charges_e": {"Al": 2.7, "N": -2.26, "O": -1.94}}, "notes_on_the_results": {"remarks": ["1 of the 6 melts showed Bragg peaks at first, and ended amorphous only when cooled again, faster."]}, "run_times": ["r²SCAN+rVV10 relaxation, perturbation theory with a field and Allen–Feldman sums in our DFT code (98 atoms): 338 s on 16 vCPUs (AMD EPYC)."]}